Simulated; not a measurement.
{"formula": "RbLiO", "space_group": "Pnma", "property": "refractive index and optical absorption", "method": {"name": "r²SCAN by independent particles, moved to HSE06's gap, without excitons, local fields, phonons or spin–orbit coupling", "program": "dft", "known_error": "In our tests on 54 crystals with direct gaps over 1.2 eV, it missed the refractive index measured below the gap by 3% on average, while Abbe numbers were about a quarter too high, and absorption near the edge was often only half the measured."}, "notes": ["The onsets share the error of HSE06's gap. In our tests on 150 semiconductors to which it gave 1 to 4 eV, HSE06 missed the measured gap by 0.3 eV on average, and was up to about 1 eV too narrow in ionic ones.", "The remaining notes are on the crystal's structure and ground state.", "The gap in r²SCAN is typically 20 to 30% too narrow, by our tests."], "values": {"refractive_index_at_long_wavelengths": 1.69, "electronic_permittivity": 2.86, "refractive_index_at_589_nm": 1.73, "refractive_index_at_589_nm_by_polarisation": {"along a": 1.72, "along b": 1.67, "along c": 1.79}, "birefringence_at_long_wavelengths": 0.103, "birefringence_at_589_nm": 0.117, "abbe_number": 27, "onset_of_direct_absorption_at_1_per_μm_eV": 3.94, "onset_above_band_gap_eV": 0.09, "onset_of_direct_absorption_at_10_per_μm_eV": 5.08, "direct_absorption_at_589_nm_per_μm": 0, "efficiency_of_an_ideal_solar_cell_0.5_μm_thick_by_direct_absorption_percent": 0.1}, "structure": {"cell": {"a": 6.525, "b": 3.494, "c": 8.88}, "sites": [["Rb", "4c", 0.0027, 0.25, 0.1789], ["Li", "4c", 0.3977, 0.25, 0.0023], ["O", "4c", 0.187, 0.25, 0.5478]], "relaxed_in": "r²SCAN", "starting_structure": "a measured one from the Crystallography Open Database"}, "ground_state": {"method": "r²SCAN", "program": "dft", "energy_above_hull_meV_per_atom": 0, "magnetic_order": "none"}, "notes_on_the_results": {"notes": ["Every transition is moved up by 0.86 eV, which makes the least direct gap 3.90 eV, as in HSE06. The band gap in HSE06 is 3.85 eV, and without phonons nothing is absorbed between the two.", "The transition across r²SCAN's least direct gap, at Γ, is allowed: its Kane energy 2|p|²/m is 1.34 eV, as a mean over polarisations (3.4 along a, 0.00 along b and 0.65 along c). That is summed over the 2 transitions within about 0.03 eV of the lowest.", "Some polarisation reaches 1 per μm at 3.90 eV, and at 4.15 eV all of them do, a spread of 0.24 eV. By axis, it is first reached at 3.90 eV along a, 4.14 eV along b and 4.15 eV along c.", "Up to 11 eV, the mean ε₂, smoothed, has peaks of 2.6 at 6.4 eV and 2.9 at 8.0 eV."]}, "run_times": {"this_property": ["HSE06 single point with band energies (12 atoms, 32 k-points, bands at 2 k-points): 12 s on 16 vCPUs (AMD EPYC).", "r²SCAN single point with independent-particle optics, 2 runs (12 atoms, 96 k-points): 11 s (1 k-point for the optics, 21 empty bands) and 1.8 min (42 empty bands) on 4 vCPUs (AMD EPYC).", "Together these used 11 vCPU-minutes."]}}